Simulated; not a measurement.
{"formula": "MnTeO4", "space_group": "P2_1/c", "property": "relaxed structure and formation energy", "method": {"name": "r²SCAN+U (U = 1.7 eV on Mn)", "program": "our DFT code", "known_error": "On oxides and halides with a U in our tests, it missed measured formation enthalpies by 0.03 eV per atom and volumes by 1% on average. Its competing phases and elements may have used any of our builds. Put on one zero, their energies agreed within 0.13 meV per atom in nine of ten, but about one magnetic run in fifty ended in another state."}, "notes": ["A learned potential took the relaxation's first steps, and DFT finished it. No distortion of lower symmetry was looked for, except any that an order of spins or orbitals brings, so the crystal may be unstable against one.", "The values with spin–orbit coupling rest on a further run, with no atom moved and the spins started along c. All the others leave it out. In our tests on six compounds, our DFT code and VASP differed by 0.01 eV per atom on average in the coupling's effect on the formation energy.", "The hull is built from a list of measured and predicted phases of these elements, in the same method. Most of those were relaxed by a learned potential and then loosely by DFT, which in a few left the potential's cell as it was.", "The energies of the metals with a U, and of O₂, F₂ and Cl₂, each have a shift that is fitted to measured formation enthalpies.", "A label such as O1 counts that element's sites, in the structure's order.", "The formation energy is relative to Mn's fitted energy, trigonal Te and O₂'s fitted energy.", "Its gap is called direct or indirect in the zone of the magnetic cell, which is twice as large as the crystal's primitive cell and folds its bands.", "In our tests on oxides of divalent Mn or Ni, the gap in r²SCAN with a U was mostly too narrow, by up to 1.8 eV.", "r²SCAN+U can choose the wrong magnetic order, or give one to a crystal that really has none."], "structure": {"cell": {"a": 5.724, "b": 4.765, "c": 5.584, "beta": 110.88}, "sites": [["Mn", "2a", 0, 0, 0], ["Te", "2d", 0.5, 0, 0.5], ["O", "4e", 0.1863, 0.1706, 0.3762], ["O", "4e", 0.3619, 0.7283, 0.6836]], "relaxed_in": "r²SCAN+U (U = 1.7 eV on Mn)", "before_relaxation": {"source": "a calculated one from the Alexandria database", "space_group": "P2_1/c", "cell": {"a": 5.801, "b": 4.831, "c": 5.67, "beta": 111.23}, "sites": [["Mn", "2a", 0, 0, 0], ["Te", "2d", 0.5, 0, 0.5], ["O", "4e", 0.184, 0.17, 0.3737], ["O", "4e", 0.3596, 0.7268, 0.6814]]}}, "values": {"formation_energy_eV_per_atom": -1.511, "energy_above_hull_meV_per_atom": 26, "band_gap_eV": 0.72, "gap_is_direct": true, "least_direct_gap_eV": 0.72, "density_g_per_cm3": 5.75, "volume_Å3_per_atom": 11.86, "magnetic_order": "antiferromagnetic", "kind_of_order_is_decided_in_this_method": true, "net_moment_μB_per_formula_unit": 0.0, "formation_energy_with_spin_orbit_eV_per_atom": -1.499, "band_gap_with_spin_orbit_eV": 0.73, "dimensions_of_bonding": 3, "is_polar": false, "nearest_neighbours_Å": {"Te–O": 1.87, "Mn–O": 2.15}, "neighbours": {"Mn": "6 O (4 at 2.15 and 2 at 2.24 Å) [MnO₆ octahedron, angles 71 to 109°]", "Te": "6 O (2 at 1.87 and 4 at 1.98 Å) [TeO₆ octahedron, angles 83 to 97°]", "O1": "1 Te at 1.87 Å and 2 Mn at 2.15 Å", "O2": "2 Te at 1.98 Å (135° apart) and 1 Mn at 2.24 Å"}, "shortest_distances_of_other_pairs_Å": {"Mn–Mn": 3.67}, "lowest_mixture_of_other_formulas": [{"formula": "Mn2TeO6", "space_group": "P312", "share_of_atoms": 0.75, "formation_energy_eV_per_atom": -1.665, "structure_is_from": "our own calculations"}, {"formula": "TeO2", "space_group": "P4_32_12", "share_of_atoms": 0.25, "formation_energy_eV_per_atom": -1.155, "structure_is_from": "the Materials Project"}], "energy_above_that_mixture_meV_per_atom": 26}, "notes_on_the_results": {"notes": ["Through its 6 O, Mn shares edges with 2 Te, and corners with 4 Mn (Mn–O–Mn 117°) and 4 Te. Through its 6 O, Te shares edges with 2 Mn, and corners with 4 Mn and 4 Te (Te–O–Te 135°).", "Learned potentials relaxed some other structures of this formula and put them higher, and DFT didn't calculate them, so one may still be lower. Of those with another symmetry than this one, the nearest is in space group P2/m, and is estimated to lie about 185 meV per atom higher.", "The relaxed crystal is itself among the listed phases, one built by analogy with a form of CoTeO₄.", "Occupations of the d shells' natural orbitals, out of 1 for each spin, with U = 1.7 eV on Mn: Mn, majority 1.00 × 2, 0.99 × 2, 0.97 and minority 0.10, 0.08, 0.03 × 2, 0.02."]}, "run_times": {"relaxation_and_ground_state": ["The learned potential PET-OMat, first guess at the structure, which DFT may not use (12 atoms): 7 s on 4 vCPUs (Intel Xeon).", "Our DFT code, r²SCAN+U single point, 9 runs (12 atoms, spin-polarised): from 14 s (64 k-points) to 24 s (144 k-points, light settings) on 4 vCPUs (AMD EPYC), summing to 2.9 min.", "Our DFT code, r²SCAN+U single point, 11 runs (spin-polarised): from 6 s (12 atoms, 120 k-points, light settings) to 19 s (24 atoms, 128 k-points) on 16 vCPUs (AMD EPYC), summing to 2.1 min.", "Our DFT code, r²SCAN+U search for the lowest filling of the orbitals (12 atoms, 3×3×3 k-mesh, spin-polarised, light settings): 18 s on 4 vCPUs (AMD EPYC).", "Our DFT code, r²SCAN+U relaxation (12 atoms, 256 k-points, spin-polarised, 6 steps): 25 s on 16 vCPUs (AMD EPYC).", "Our DFT code, r²SCAN+U single point with band energies, 3 runs (24 atoms, spin-polarised): from 12 s (48 k-points, bands at 14 k-points) to 49 s (128 k-points, bands at 153 k-points) on 16 vCPUs (AMD EPYC), summing to 89 s.", "Our DFT code, r²SCAN+U+SOC single point with band energies (24 atoms, 48 k-points, bands at 14 k-points): 31 s on 16 vCPUs (AMD EPYC).", "Together these used 86 vCPU-minutes."]}}